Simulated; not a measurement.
{"material": "amorphous As₃₀Ge₂₄Te₂₆Se₂₀", "nominal_atomic_percent": {"As": 30.0, "Ge": 24.0, "Se": 20.0, "Te": 26.0}, "how_its_cells_were_made": "A learned potential (a NEP) cooled 6 melts of about 100 atoms (starting temperature 1200 K) at 0.7 K/ps, under 0.3 GPa, and another, PET-MAD, annealed them. VASP, in r²SCAN+rVV10 without spin, then relaxed each glass's atoms and volume at 0 K. The melts were cooled under a load, which was chosen to bring six trial glasses near their measured densities. So fast a quench leaves more disorder than a real glass has, and the composition may really crystallise or unmix.", "cell": "Number 5 of 6. One cell's values scatter about the glass's.", "atoms_in_the_cell": {"As": 30, "Ge": 24, "Se": 20, "Te": 26}, "structure": {"method": "A learned potential's quench, last relaxed in r²SCAN+rVV10 by our DFT code.", "cubic_cell_side_angstrom": 14.4, "positions_angstrom": {"As": [[14.06, 7.23, 2.19], [8.08, 11.49, 3.17], [13.96, 13.14, 1.95], [5.27, 8.19, 3.38], [3.11, 13.25, 8.22], [6.43, 13.36, 6.1], [11.43, 2.55, 9.51], [0.33, 1.42, 5.54], [1.84, 10.18, 1.93], [5.02, 11.71, 7.48], [5.46, 1.13, 6.68], [6.88, 7.94, 10.17], [7.46, 2.06, 5.42], [8.82, 13.19, 6.83], [0.49, 5.32, 7.46], [12.64, 6.06, 3.87], [13.95, 10.81, 1.01], [2.78, 13.19, 13.98], [6.0, 6.55, 1.79], [14.3, 4.21, 3.75], [2.05, 13.39, 1.98], [9.28, 1.23, 6.85], [14.09, 10.11, 4.58], [13.31, 9.12, 6.73], [1.26, 8.43, 3.62], [13.28, 14.33, 14.31], [8.22, 7.74, 8.08], [10.19, 0.74, 10.65], [6.19, 13.07, 3.62], [1.32, 5.32, 1.99]], "Ge": [[12.32, 4.33, 13.56], [8.42, 7.03, 1.67], [8.25, 1.2, 9.11], [5.95, 4.54, 3.23], [12.74, 1.01, 8.05], [7.4, 9.19, 4.2], [5.33, 2.76, 10.87], [3.94, 6.99, 8.77], [10.19, 9.22, 8.57], [10.0, 6.56, 13.09], [3.22, 5.75, 10.78], [0.54, 13.22, 12.9], [4.0, 6.87, 5.34], [13.86, 5.36, 9.79], [8.75, 0.38, 14.37], [2.7, 13.27, 5.82], [11.57, 6.24, 9.64], [8.16, 9.69, 11.42], [7.02, 12.04, 14.14], [14.12, 12.46, 9.86], [7.32, 0.9, 3.18], [5.33, 9.02, 13.97], [14.33, 1.92, 0.89], [13.11, 6.66, 6.23]], "Se": [[0.42, 13.41, 5.24], [0.83, 14.34, 10.82], [9.48, 1.08, 2.14], [12.05, 8.54, 9.89], [9.21, 7.65, 3.88], [5.75, 10.78, 1.3], [11.03, 9.74, 6.38], [5.43, 6.03, 7.27], [12.36, 6.75, 13.15], [12.27, 13.09, 8.43], [3.15, 3.46, 10.15], [12.3, 1.45, 5.75], [3.8, 0.86, 4.91], [5.93, 2.44, 2.0], [0.64, 1.58, 7.97], [6.4, 14.33, 0.09], [6.14, 10.96, 12.17], [3.86, 4.61, 4.35], [7.0, 3.2, 9.18], [9.53, 5.72, 10.84]], "Te": [[1.65, 7.62, 7.67], [3.77, 10.93, 5.19], [1.55, 11.17, 8.48], [9.43, 4.84, 0.64], [2.06, 1.57, 2.32], [0.9, 6.82, 11.38], [4.17, 5.84, 13.18], [7.45, 9.84, 6.73], [4.59, 0.29, 11.17], [9.96, 12.66, 4.54], [13.54, 11.15, 12.02], [9.52, 11.32, 9.89], [9.33, 2.26, 12.62], [6.83, 13.52, 9.58], [6.36, 4.22, 12.79], [2.88, 1.3, 13.32], [10.91, 5.64, 7.18], [8.78, 8.77, 13.97], [13.49, 3.08, 11.09], [9.62, 12.38, 13.89], [2.54, 8.87, 14.2], [12.51, 2.78, 2.52], [7.98, 4.56, 4.97], [0.61, 4.21, 14.06], [4.68, 9.31, 9.65], [12.23, 9.85, 2.75]]}}, "density": {"method": "The volume that VASP's r²SCAN+rVV10 gave after the learned potential's quench.", "known_error": "It was about 4% under the measured density in 32 chalcogenide glasses and films.", "g_per_cm3": 4.94}, "thermal_conductivity": {"method": "Calculated by the harmonic theory of Allen and Feldman, in r²SCAN+rVV10 without spin, by our plane-wave PAW DFT code. That relaxed the cell's atoms again at its volume, to 0.003 eV/Å, and found its force constants by perturbation theory, at 300 eV and Γ. They were interpolated to 4×4×4 wavevectors, with the long-ranged forces of the Born charges. A mode's diffusivity sums its couplings to the others by the heat flux, and we gave that sum's delta function a Gaussian's standard deviation of 0.39 meV, which is four spacings of the lower half of the modes. The modes have Bose–Einstein statistics, and the structure is frozen at every temperature. Anharmonicity, the long free paths of sound waves, any electrons' heat and a film's interfaces are left out.", "known_error": "It usually reads low, and it failed its check on changes. For about 35 chalcogenide glasses and films at room temperature, it gave a median of about 0.75 of the measured value, and 0.6 to 1.15 for eight in ten. Most bulk selenides read about 0.7, as did Ge₂Sb₂Te₅, the best-measured film, while one laboratory's films and two Te-rich glasses mostly read high. It followed the changes among bulk Ge–Ga–Se glasses, but among like tellurides it did worse than assuming none. Other temperatures are unchecked, and many such glasses soften or crystallise below 600 K.", "at_300_k_w_per_m_k": 0.153, "along_x_y_and_z_at_300_k_w_per_m_k": [0.127, 0.155, 0.176], "by_temperature_w_per_m_k": {"100 K": 0.14, "150 K": 0.147, "200 K": 0.15, "250 K": 0.152, "300 K": 0.153, "400 K": 0.154, "500 K": 0.154, "600 K": 0.155}}, "dielectric_response": {"method": "Perturbation theory in r²SCAN+rVV10 by our DFT code, on one shifted k-point, with the ions' part from the harmonic modes at Γ. One soft mode can dominate that part in a cell.", "known_error": "These weren't checked against measurements, and defect levels in a quenched cell's gap can inflate them. In 99 chalcogenide cells the electronic constant was a median 6% above that of a method in VASP, and the static one 9%. In this cell, the program warned that the k-points may be too few for this response.", "electronic_dielectric_constant": 12.6, "static_dielectric_constant": 19.7, "mean_born_charges_e": {"As": 0.32, "Ge": 2.1, "Se": -1.72, "Te": -0.98}}, "run_times": ["r²SCAN+rVV10 relaxation, perturbation theory with a field and Allen–Feldman sums in our DFT code (100 atoms): 1,321 s on 16 vCPUs (Intel Xeon)."]}